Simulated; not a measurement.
{"material": "amorphous Sb₂₄Ge₁₄Te₆₂", "nominal_atomic_percent": {"Ge": 14.0, "Sb": 24.0, "Te": 62.0}, "how_its_cells_were_made": "A learned potential (a NEP) cooled 6 melts of about 100 atoms (starting temperature 1200 K) at 0.7 to 6.3 K/ps, under 0.3 GPa, and another, PET-MAD, annealed them. VASP, in r²SCAN+rVV10 without spin, then relaxed each glass's atoms and volume at 0 K. The melts were cooled under a load, which was chosen to bring six trial glasses near their measured densities. So fast a quench leaves more disorder than a real glass has, and the composition may really crystallise or unmix.", "cell": "Number 6 of 6. One cell's values scatter about the glass's.", "atoms_in_the_cell": {"Ge": 14, "Sb": 24, "Te": 62}, "structure": {"method": "A learned potential's quench, last relaxed in r²SCAN+rVV10 by our DFT code.", "cubic_cell_side_angstrom": 15.065, "positions_angstrom": {"Ge": [[3.99, 0.97, 9.56], [8.94, 10.15, 5.77], [0.54, 10.21, 7.44], [12.21, 1.1, 4.0], [7.35, 4.18, 11.59], [4.61, 14.43, 6.31], [11.74, 14.8, 14.95], [0.52, 12.63, 0.02], [0.68, 6.46, 5.53], [11.86, 7.6, 5.82], [8.06, 13.08, 3.82], [13.78, 12.87, 9.01], [11.01, 4.15, 13.07], [1.58, 0.16, 8.69]], "Sb": [[1.37, 13.23, 4.85], [4.89, 10.79, 0.6], [8.97, 14.38, 14.79], [10.57, 5.49, 9.05], [12.86, 1.84, 8.39], [14.37, 0.22, 12.15], [5.09, 9.78, 8.14], [4.35, 8.63, 12.03], [9.81, 3.6, 5.19], [11.82, 10.89, 8.51], [2.87, 5.97, 8.47], [7.13, 7.16, 2.26], [1.93, 9.04, 2.77], [1.14, 8.6, 14.01], [7.72, 1.17, 11.23], [3.13, 4.13, 11.95], [7.34, 6.86, 6.55], [5.18, 4.95, 2.57], [12.29, 7.95, 11.65], [5.91, 12.66, 12.35], [8.31, 9.31, 10.51], [0.88, 1.88, 0.74], [12.06, 13.95, 2.44], [5.6, 2.98, 6.15]], "Te": [[9.21, 6.14, 11.75], [9.19, 12.74, 6.21], [4.77, 3.08, 0.24], [14.5, 4.0, 2.98], [8.35, 5.47, 0.4], [6.17, 0.08, 8.25], [11.21, 3.13, 2.66], [13.52, 5.25, 12.3], [14.28, 14.25, 6.73], [4.5, 3.61, 9.3], [11.09, 6.09, 0.47], [11.27, 8.51, 14.23], [9.1, 6.52, 4.26], [10.91, 10.71, 11.28], [4.75, 5.66, 5.65], [5.65, 13.56, 15.03], [9.17, 0.05, 2.65], [5.67, 14.16, 3.95], [7.13, 11.52, 9.16], [3.75, 7.8, 1.0], [13.89, 7.52, 4.04], [1.95, 4.9, 3.84], [8.34, 2.5, 13.62], [0.3, 2.24, 10.03], [15.01, 14.16, 2.21], [8.62, 13.56, 11.85], [0.27, 5.03, 7.7], [6.81, 2.86, 3.56], [14.88, 10.8, 4.82], [3.07, 12.52, 7.19], [3.13, 1.49, 5.85], [5.44, 5.4, 13.07], [10.98, 9.81, 4.07], [14.54, 5.96, 14.75], [12.3, 12.01, 5.45], [6.85, 9.96, 13.12], [1.91, 6.55, 11.13], [3.33, 10.51, 10.21], [2.29, 8.41, 6.4], [1.75, 0.14, 13.64], [13.47, 8.6, 8.09], [2.14, 4.43, 14.87], [10.67, 0.92, 6.15], [14.53, 1.95, 4.91], [11.95, 14.57, 9.88], [2.87, 11.04, 13.61], [0.85, 13.26, 10.56], [4.99, 0.82, 12.02], [3.39, 11.46, 3.02], [12.1, 4.69, 6.56], [8.18, 4.42, 7.91], [7.9, 10.88, 2.29], [5.89, 7.46, 9.66], [9.63, 8.62, 7.82], [14.79, 9.92, 1.06], [3.34, 1.56, 2.16], [13.16, 12.89, 13.73], [6.54, 9.73, 4.97], [11.03, 2.99, 10.34], [12.82, 2.02, 14.25], [9.75, 11.74, 0.32], [14.63, 9.55, 11.81]]}}, "density": {"method": "The volume that VASP's r²SCAN+rVV10 gave after the learned potential's quench.", "known_error": "It was about 4% under the measured density in 32 chalcogenide glasses and films.", "g_per_cm3": 5.75}, "thermal_conductivity": {"method": "Calculated by the harmonic theory of Allen and Feldman, in r²SCAN+rVV10 without spin, by our plane-wave PAW DFT code. That relaxed the cell's atoms again at its volume, to 0.003 eV/Å, and found its force constants by perturbation theory, at 300 eV and Γ. They were interpolated to 4×4×4 wavevectors. The long-ranged forces of the Born charges are left out in this cell, where the filled and empty levels at that k-point, which may be a defect's, lie within 0.5 eV, and the levels there are smeared by 0.05 eV. A mode's diffusivity sums its couplings to the others by the heat flux, and we gave that sum's delta function a Gaussian's standard deviation of 0.28 meV, which is four spacings of the lower half of the modes. The modes have Bose–Einstein statistics, and the structure is frozen at every temperature. Anharmonicity, the long free paths of sound waves, any electrons' heat and a film's interfaces are left out.", "known_error": "It usually reads low, and it failed its check on changes. For about 35 chalcogenide glasses and films at room temperature, it gave a median of about 0.75 of the measured value, and 0.6 to 1.15 for eight in ten. Most bulk selenides read about 0.7, as did Ge₂Sb₂Te₅, the best-measured film, while one laboratory's films and two Te-rich glasses mostly read high. It followed the changes among bulk Ge–Ga–Se glasses, but among like tellurides it did worse than assuming none. Other temperatures are unchecked, and many such glasses soften or crystallise below 600 K.", "at_300_k_w_per_m_k": 0.161, "along_x_y_and_z_at_300_k_w_per_m_k": [0.164, 0.155, 0.166], "by_temperature_w_per_m_k": {"100 K": 0.151, "150 K": 0.157, "200 K": 0.16, "250 K": 0.161, "300 K": 0.161, "400 K": 0.162, "500 K": 0.162, "600 K": 0.162}}, "notes_on_the_results": {"remarks": ["4 of the 6 melts showed Bragg peaks at first, and ended amorphous only when cooled again, faster."]}, "run_times": ["r²SCAN+rVV10 relaxation, perturbation theory and Allen–Feldman sums in our DFT code (100 atoms): 3,159 s on 16 vCPUs (AMD EPYC)."]}